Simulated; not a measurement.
{"material": "amorphous SiO₂/largely crystalline HfO₂ with an oxide layer of 50% Mg and 50% W, at 3.6×10¹⁴ cations/cm²", "family": "thinner and thicker dipole layers between amorphous silica and largely crystalline hafnia", "design": {"dopant": "Mg", "codopant": "W", "share": 50, "cations": 4}, "added_cations_1e14_per_cm2": {"Mg": 1.81, "W": 1.81}, "method": "Learned potentials made this structure. NEP89 quenched the two films, and PET-MAD relaxed them, and then, with every mass set to 25 u, melted the middle of the stack at 5000 K, held it at 3200 K for 4.5 ps, cooled it to 1400 K in 9 ps and then to 100 K, and relaxed it. r²SCAN at 500 eV (PAW, Γ point, dipole correction) then relaxed it for up to 12 steps, towards 0.12 eV/Å. Atoms tagged 0 stayed where the potentials put them, and those tagged 2 moved as one body. The undoped stacks' and crystalline oxides' values were calculated beforehand in the DFT code, with the same PAW files. A threshold shift is the vacuum step of a blank, which is the same stack with a layer of HfO₂, less this stack's. The blank's layer has as many cations as this one. What HSE06 adds to the blank is taken from a blank with eight. No cell was tested for whether bonds still join the silica to the hafnia.", "check_against_measurements": "At this dose the method failed its check. With La, Al and Y, mean shifts from the blank were 0.165 V off, where predicting no shift gives 0.166, though the three came out in the measured order. From the stack with no layer, which wasn't the check's zero, they were 0.05 V off. The measured values were interpolated or scaled from other doses, and the other elements and quantities are unchecked at this one. Measured with Mg alone, in other stacks: −0.2 V (Ritzenthaler et al., ICICDT 2015) and −0.5 V (Sato et al., VLSI Symposium 2008), both at unknown doses. No measured shift was compared for W.", "limits": "There is no silicon channel, gate metal or fixed charge, and the layer was put at the interface by hand. The potentials have no explicit long-range electrostatics. PET-MAD's energies favour large dipoles more than r²SCAN's do, so it probably exaggerates differences between layers. The slab's free faces can set its gap. The melt's height is fixed by an assumed volume for each oxide, which the added thickness mostly repeats.", "note": "This is one small glass. Its step scatters from glass to glass by 0.6 to 1.2 V, depending on the layer, so only the mean of many is a prediction. A state's shares are as the DFT code divides it among the atoms, and another division would give other shares.", "zero_of_the_shifts": "The blank only adds HfO₂ to HfO₂, which should shift nothing, yet its vacuum step lies 0.21 ± 0.05 V from that of the stack with no layer, for an unknown cause. So the zero of these shifts is unsure by about that much, and those from the blank were mostly more negative than the measured ones.", "threshold_shift_of_all_cells_V": {"mean": -0.209, "standard_error": 0.069, "cells": 128, "mean_from_the_stack_with_no_layer": 0.004}, "r2SCAN": {"vacuum_step_hafnia_less_silica_eV": -1.193, "slab_gap_eV": 3.258, "highest_filled_state_shares": {"O": 0.94, "Si": 0.04, "Hf": 0.01, "Mg": 0.01, "W": 0.0}, "lowest_empty_state_shares": {"O": 0.4, "Si": 0.0, "Hf": 0.07, "Mg": 0.02, "W": 0.52}, "threshold_shift_V": -0.056, "largest_force_left_eV_per_angstrom": 0.093, "dopants": {"Mg": {"effective_coordination_number": 3.02, "oxygen_bond_angstrom": 1.925, "share_of_its_oxygens_on_Si": 0.67, "share_of_its_oxygens_on_Hf": 0.17}, "W": {"effective_coordination_number": 4.68, "oxygen_bond_angstrom": 1.845, "share_of_its_oxygens_on_Si": 0.2, "share_of_its_oxygens_on_Hf": 0.7}}, "Si_O_Si_bridges": 44, "oxygens_on_one_Si": 8, "O_O_bonds": 0}, "structure_from_the_learned_potentials": {"cell_angstrom": [10.5, 10.5, 28.0], "elements": "O O O O O O O O O O Si O O Si O Si O Si Si Si O O Si O Si Si O O O O O O O O O Si Si Si Si O O O O Si Si Si Si O O O O O O Si O Si Si Si O Si Si O O O Si O O O O O O O Hf O O Hf O O O Hf Hf O Hf O Hf Hf Hf Hf O Hf O O Hf O O O Hf Hf Hf O O O O O O O O O O O O Hf Hf O Hf Hf O O O Hf O O Hf O O O O O Hf O O O O O O Hf O O Hf O O O O Hf Mg O O O O O O O O W Mg W", "tags": "000000101001100110010111001110000001011111110011010100101011101010111111111211222211112211212122112222211112221211221211111121212122122122112222111111111111", "positions_angstrom": [[5.554, 1.892, 6.224], [6.562, 4.452, 5.716], [10.26, 9.547, 7.662], [0.335, 1.472, 8.78], [4.855, 10.169, 7.589], [3.696, 0.195, 5.248], [7.25, 2.617, 13.385], [0.95, 10.071, 5.335], [9.211, 8.62, 12.034], [6.982, 8.707, 7.69], [5.445, 3.518, 6.518], [1.815, 5.537, 12.66], [4.474, 0.571, 11.378], [2.313, 3.588, 6.152], [0.058, 5.784, 7.927], [3.51, 7.705, 9.683], [2.168, 3.0, 12.312], [0.138, 5.9, 6.313], [1.889, 1.726, 8.384], [1.905, 7.022, 13.34], [4.656, 7.613, 8.494], [2.217, 6.9, 9.154], [8.321, 8.966, 13.338], [8.043, 3.526, 9.34], [2.177, 0.62, 5.708], [10.296, 10.442, 8.99], [10.254, 4.249, 16.709], [10.34, 6.966, 10.261], [6.493, 1.579, 9.9], [8.821, 9.131, 5.631], [3.919, 3.954, 6.06], [5.776, 3.847, 8.108], [0.394, 7.495, 5.963], [2.238, 0.575, 7.316], [6.264, 9.827, 5.448], [5.948, 0.34, 10.776], [7.304, 8.705, 6.076], [3.049, 0.226, 10.707], [0.839, 6.03, 9.368], [8.688, 0.215, 13.628], [8.732, 0.571, 9.195], [6.252, 5.42, 10.201], [3.097, 9.258, 10.001], [2.271, 4.448, 11.568], [7.601, 5.665, 6.158], [6.919, 4.729, 8.912], [8.096, 1.951, 9.855], [0.59, 9.456, 15.661], [7.612, 5.646, 7.781], [4.272, 7.095, 10.983], [9.173, 5.46, 5.712], [8.754, 1.94, 11.372], [2.057, 3.175, 7.699], [10.387, 9.056, 6.119], [0.32, 9.577, 10.227], [5.102, 0.3, 6.104], [5.034, 5.672, 11.285], [5.566, 8.991, 8.454], [3.845, 4.572, 11.121], [0.044, 8.282, 11.2], [7.892, 1.391, 12.648], [7.103, 7.134, 5.621], [5.7, 5.725, 12.752], [1.957, 2.213, 5.286], [10.439, 7.986, 15.475], [1.336, 4.87, 5.802], [5.92, 9.455, 9.95], [5.096, 8.946, 15.352], [2.029, 0.427, 11.941], [1.306, 4.706, 10.232], [2.819, 1.434, 9.652], [6.881, 8.416, 13.258], [9.858, 0.495, 15.429], [1.231, 4.483, 18.791], [9.887, 7.322, 16.905], [1.361, 7.245, 21.22], [8.325, 1.751, 19.023], [1.386, 6.935, 19.092], [8.36, 5.879, 22.696], [10.111, 4.58, 22.324], [4.863, 1.996, 21.223], [4.863, 5.876, 22.692], [9.924, 0.378, 18.661], [3.324, 6.688, 16.963], [4.719, 2.893, 17.484], [4.815, 7.924, 17.103], [6.609, 9.828, 22.322], [6.613, 4.583, 22.323], [3.004, 1.529, 17.096], [6.538, 5.511, 18.631], [6.609, 8.356, 20.93], [1.06, 9.736, 18.701], [1.36, 1.994, 21.224], [6.514, 3.898, 17.042], [1.359, 8.685, 22.745], [8.358, 0.627, 22.699], [4.194, 0.189, 15.71], [1.356, 3.021, 17.436], [10.108, 9.83, 22.323], [3.112, 3.106, 20.938], [10.111, 3.106, 20.936], [8.358, 8.686, 22.742], [4.864, 3.436, 22.749], [0.812, 1.72, 14.399], [8.698, 10.204, 16.884], [4.858, 6.962, 19.07], [4.933, 1.622, 19.094], [4.857, 0.627, 22.695], [10.111, 8.356, 20.933], [3.11, 8.357, 20.933], [5.736, 1.225, 16.724], [8.36, 7.244, 21.217], [3.058, 5.64, 18.585], [3.781, 2.088, 14.444], [4.86, 7.244, 21.218], [3.112, 4.58, 22.325], [1.356, 1.83, 19.123], [1.361, 5.875, 22.693], [6.64, 6.835, 17.086], [6.73, 0.565, 18.581], [8.441, 4.658, 18.287], [3.352, 7.396, 13.766], [8.057, 8.352, 17.651], [4.834, 4.405, 18.876], [8.361, 3.437, 22.749], [8.404, 6.968, 19.101], [10.108, 5.827, 20.737], [8.511, 2.291, 15.824], [8.361, 1.993, 21.224], [3.681, 9.607, 17.402], [1.36, 3.434, 22.752], [3.103, 0.578, 20.738], [8.406, 9.619, 19.192], [3.111, 5.829, 20.738], [10.106, 0.578, 20.739], [2.685, 0.228, 18.716], [4.86, 8.684, 22.746], [6.608, 0.578, 20.738], [10.247, 5.89, 18.545], [1.277, 8.056, 12.204], [1.358, 0.626, 22.697], [6.612, 5.828, 20.735], [6.613, 3.107, 20.935], [3.109, 9.831, 22.323], [5.188, 7.712, 13.652], [2.778, 10.364, 14.305], [6.246, 9.234, 17.975], [0.819, 6.987, 14.594], [3.077, 4.037, 17.081], [8.054, 4.951, 15.058], [0.113, 1.455, 17.001], [9.021, 8.404, 14.721], [6.878, 0.265, 12.069], [8.39, 3.919, 16.443], [6.92, 4.454, 13.512], [2.345, 1.478, 13.504]]}, "structure_after_r2SCAN": {"cell_angstrom": [10.5, 10.5, 28.0], "elements": "O O O O O O O O O O Si O O Si O Si O Si Si Si O O Si O Si Si O O O O O O O O O Si Si Si Si O O O O Si Si Si Si O O O O O O Si O Si Si Si O Si Si O O O Si O O O O O O O Hf O O Hf O O O Hf Hf O Hf O Hf Hf Hf Hf O Hf O O Hf O O O Hf Hf Hf O O O O O O O O O O O O Hf Hf O Hf Hf O O O Hf O O Hf O O O O O Hf O O O O O O Hf O O Hf O O O O Hf Mg O O O O O O O O W Mg W", "tags": "000000101001100110010111001110000001011111110011010100101011101010111111111211222211112211212122112222211112221211221211111121212122122122112222111111111111", "positions_angstrom": [[5.554, 1.892, 6.224], [6.562, 4.452, 5.716], [10.26, 9.547, 7.662], [0.335, 1.472, 8.78], [4.855, 10.169, 7.589], [3.696, 0.195, 5.248], [7.159, 2.609, 13.389], [0.95, 10.071, 5.335], [9.192, 8.644, 12.013], [6.982, 8.707, 7.69], [5.445, 3.518, 6.518], [1.79, 5.541, 12.65], [4.435, 0.553, 11.377], [2.313, 3.588, 6.152], [0.058, 5.784, 7.927], [3.495, 7.705, 9.661], [2.119, 3.004, 12.232], [0.138, 5.9, 6.313], [1.889, 1.726, 8.384], [1.878, 7.029, 13.328], [4.656, 7.613, 8.494], [2.203, 6.898, 9.138], [8.286, 8.982, 13.309], [8.028, 3.525, 9.348], [2.177, 0.62, 5.708], [10.296, 10.442, 8.99], [10.202, 4.35, 16.637], [10.317, 6.97, 10.253], [6.464, 1.578, 9.893], [8.821, 9.131, 5.631], [3.919, 3.954, 6.06], [5.776, 3.847, 8.108], [0.394, 7.495, 5.963], [2.238, 0.575, 7.316], [6.264, 9.827, 5.448], [5.908, 0.343, 10.768], [7.304, 8.705, 6.076], [3.018, 0.212, 10.685], [0.822, 6.043, 9.361], [8.635, 0.223, 13.61], [8.731, 0.58, 9.207], [6.231, 5.424, 10.189], [3.07, 9.253, 9.972], [2.241, 4.468, 11.538], [7.601, 5.665, 6.158], [6.919, 4.729, 8.912], [8.07, 1.948, 9.861], [0.522, 9.518, 15.57], [7.612, 5.646, 7.781], [4.248, 7.106, 10.968], [9.173, 5.46, 5.712], [8.696, 1.952, 11.388], [2.057, 3.175, 7.699], [10.387, 9.056, 6.119], [0.32, 9.572, 10.216], [5.102, 0.3, 6.104], [5.006, 5.682, 11.266], [5.566, 8.991, 8.454], [3.814, 4.588, 11.095], [0.024, 8.287, 11.189], [7.824, 1.396, 12.65], [7.103, 7.134, 5.621], [5.655, 5.736, 12.736], [1.957, 2.213, 5.286], [10.393, 8.034, 15.424], [1.336, 4.87, 5.802], [5.908, 9.457, 9.95], [5.052, 9.064, 15.29], [1.978, 0.418, 11.898], [1.275, 4.719, 10.217], [2.828, 1.43, 9.638], [6.843, 8.438, 13.211], [9.833, 0.588, 15.376], [1.179, 4.617, 18.71], [9.847, 7.413, 16.868], [1.302, 7.398, 21.152], [8.276, 1.889, 18.945], [1.325, 7.07, 19.029], [8.301, 6.032, 22.628], [10.052, 4.733, 22.257], [4.804, 2.149, 21.155], [4.804, 6.03, 22.624], [9.882, 0.508, 18.598], [3.27, 6.831, 16.904], [4.686, 3.042, 17.413], [4.764, 8.061, 17.042], [6.55, 9.982, 22.254], [6.554, 4.736, 22.255], [2.959, 1.667, 17.013], [6.496, 5.655, 18.559], [6.55, 8.509, 20.862], [1.032, 9.893, 18.647], [1.301, 2.147, 21.156], [6.462, 4.047, 16.954], [1.3, 8.838, 22.677], [8.3, 0.78, 22.632], [4.16, 0.313, 15.657], [1.316, 3.156, 17.349], [10.05, 9.984, 22.255], [3.052, 3.259, 20.871], [10.052, 3.259, 20.869], [8.298, 8.839, 22.674], [4.805, 3.589, 22.681], [0.754, 1.771, 14.307], [8.676, 10.302, 16.819], [4.807, 7.113, 19.004], [4.876, 1.768, 19.026], [4.798, 0.78, 22.627], [10.052, 8.509, 20.865], [3.052, 8.51, 20.865], [5.694, 1.362, 16.665], [8.301, 7.397, 21.15], [3.01, 5.775, 18.514], [3.726, 2.157, 14.361], [4.801, 7.398, 21.15], [3.053, 4.733, 22.257], [1.31, 1.99, 19.05], [1.302, 6.028, 22.625], [6.59, 6.971, 17.009], [6.681, 0.697, 18.518], [8.387, 4.787, 18.216], [3.324, 7.406, 13.758], [8.009, 8.479, 17.588], [4.794, 4.544, 18.812], [8.302, 3.59, 22.682], [8.329, 7.1, 19.043], [10.049, 5.98, 20.669], [8.467, 2.376, 15.801], [8.302, 2.147, 21.157], [3.656, 9.749, 17.364], [1.301, 3.587, 22.684], [3.044, 0.731, 20.67], [8.366, 9.755, 19.13], [3.052, 5.982, 20.671], [10.047, 0.731, 20.672], [2.647, 0.396, 18.648], [4.801, 8.838, 22.678], [6.549, 0.732, 20.671], [10.198, 6.015, 18.5], [1.257, 8.054, 12.186], [1.298, 0.779, 22.629], [6.553, 5.981, 20.667], [6.554, 3.26, 20.868], [3.05, 9.985, 22.255], [5.149, 7.749, 13.604], [2.733, 10.414, 14.27], [6.208, 9.369, 17.918], [0.789, 7.017, 14.575], [3.035, 4.176, 17.026], [8.043, 5.021, 14.963], [0.107, 1.554, 16.924], [8.964, 8.383, 14.678], [6.824, 0.27, 12.065], [8.352, 4.021, 16.381], [6.876, 4.462, 13.482], [2.3, 1.506, 13.437]]}, "run_times": ["melt and quench of 2 cells with the learned potential PET-MAD, 64 runs (156 atoms): 2,168 to 6,032 s each on 4 vCPUs (AMD EPYC, Intel Xeon).", "r²SCAN relaxation, 128 runs (156 atoms): 76 to 901 s each on 16 vCPUs (AMD EPYC, Intel Xeon).", "HSE06 single point, 4 runs (156 atoms): 387 to 695 s each on 16 vCPUs (AMD EPYC)."]}